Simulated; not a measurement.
{"formula": "Li3PaPu2Se6", "space_group": "C2/m", "property": "plasma frequency and Fermi velocity", "method": {"name": "r²SCAN", "program": "The DFT code and BoltzTraP2 26.3.1", "known_error": "In our tests on 28 metals, its plasma frequencies missed the measured ones by 13% in the median and were mostly too high, most of all in the magnets Fe and FeSn, at 1.7 and 2.6 times the measured."}, "notes": ["BoltzTraP2 interpolated the bands from 595 irreducible k-points. The sums over the Fermi surface are at 300 K, without spin–orbit coupling. The plasma frequency is Drude's, unscreened. All electrons are taken to have one mean free path λ, which isn't calculated. Correlations that make electrons heavier are left out.", "In reality an actinide's 5f bands are much changed by spin–orbit coupling and by correlation, which are left out, so these figures are only a rough guide wherever those bands reach the Fermi level.", "These are the figures of the magnetic order that is given, and can change much with that order.", "The remaining notes are on the crystal's structure and ground state.", "Few compounds of Pa have been made, so a missing competing phase is likelier than usual.", "A partly filled 5f shell has several states in r²SCAN, and a calculation can end in one that is up to 0.1 eV per atom above the lowest, with another gap and another ranking of the magnetic orders.", "The ground state's moments on protactinium and plutonium are the spins alone, without the orbital moments that spin–orbit coupling brings. The real moments on protactinium and plutonium, and their order, may be quite different, or they may vanish.", "r²SCAN puts the filled 5f levels of protactinium and plutonium too high and the empty ones too low, which can close a gap, and then makes its magnetic order unreliable.", "r²SCAN can give a metal moments that are too large, or that the real one lacks, and can choose the wrong order."], "caution": "The crystal's structure or ground state is in some doubt; see the notes after the results.", "structure": {"cell": {"a": 7.21, "b": 12.587, "c": 6.927, "beta": 110.35}, "sites": [["Li", "2a", 0, 0, 0], ["Li", "4g", 0, 0.3372, 0], ["Pa", "2d", 0, 0.5, 0.5], ["Pu", "4h", 0, 0.1672, 0.5], ["Se", "4i", 0.2574, 0, 0.7534], ["Se", "8j", 0.247, 0.3379, 0.7577]], "relaxed_in": "r²SCAN", "starting_structure": "a calculated one from the Alexandria database"}, "values": {"plasma_frequency_eV": 0.53, "rms_fermi_velocity_1e5_m_per_s": 0.58, "resistivity_times_mean_free_path_1e-16_ohm_m2": 113, "lowest_plasma_frequency_eV": 0.33, "highest_plasma_frequency_eV": 0.65, "resistivity_times_mean_free_path_along_best_axis_1e-16_ohm_m2": 76.6, "resistivity_times_mean_free_path_along_worst_axis_1e-16_ohm_m2": 295, "spin_polarisation_of_current_percent": 100}, "ground_state": {"method": "r²SCAN", "program": "dft", "energy_above_hull_meV_per_atom": 14, "magnetic_order": "ferromagnetic", "kind_of_order_is_decided_in_this_method": false}, "notes_on_the_results": {"notes": ["The plasma frequency is 0.65 eV at 2° from a, 0.55 along b and 0.33 at 2° from the normal to the ab plane, with a root mean square of 0.53.", "The resistivity times λ is 76.6 × 10⁻¹⁶ Ω m² along a, 99.1 along b and 295 normal to the ab plane, with a harmonic mean of 113.", "The mean plasma frequency is 0.53 eV for the majority spin and 0.00 eV for the minority spin, which add in squares. In these sums the two spins have 0.77 and 0.00 states per eV and atom. With one relaxation time, the current's spin polarisation is 100%, in favour of the majority spin.", "The remaining notes are on the crystal's structure and ground state.", "The magnetic order is undecided, since the lowest states are too close to rank with confidence."]}, "run_times": {"this_property": ["r²SCAN single point with band energies, 5 runs (12 atoms, 288 k-points, spin-polarised): from 9.2 min to 13 min (both of those: bands at 320 k-points) on 16 vCPUs (Intel Xeon), summing to 53 min.", "BoltzTraP2, band interpolation and Boltzmann transport, 3 runs (12 atoms, 9 bands): from 4 s (84 irreducible k-points) to 6 s (595 irreducible k-points) on 4 vCPUs (Intel Xeon), summing to 14 s.", "Together these used 14 vCPU-hours."]}}